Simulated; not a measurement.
{"formula": "ScPd5Sn", "space_group": "P4/mmm", "property": "relaxed structure and formation energy", "method": {"name": "r²SCAN", "program": "dft", "known_error": "On alloys and other crystals with few anions or none in our tests, it missed measured formation enthalpies by 0.05 eV per atom and volumes by 1.5% on average. Its competing phases and elements may have used any of our builds. Put on one zero, their energies agreed within 0.13 meV per atom in nine of ten, but about one magnetic run in fifty ended in another state."}, "notes": ["A learned potential took the relaxation's first steps, and DFT finished it. No distortion of lower symmetry was looked for, except any that an order of spins or orbitals brings, so the crystal may be unstable against one.", "The values with spin–orbit coupling rest on a further run, with no atom moved. All the others leave it out.", "The hull is built from a list of measured and predicted phases of these elements, in the same method. Most of those were relaxed by a learned potential and then loosely by DFT, which in a few left the potential's cell as it was.", "In our tests the cohesive energies of 22 transition metals missed by 0.4 eV per atom on average, and a compound carries its elements' errors in proportion.", "The states at the Fermi level are averaged over about 0.1 eV.", "A label such as Pd1 counts that element's sites, in the structure's order.", "The formation energy is relative to hcp Sc (ferromagnetic in r²SCAN, unlike the real metal; the moments lower that metal by about 40 meV per Sc atom), fcc Pd (ferromagnetic in r²SCAN, unlike the real metal; the moments lower that metal by about 10 meV per Pd atom) and grey Sn.", "Our list of phases has no other structure of this formula, so none was compared.", "r²SCAN puts grey tin, the reference for Sn, about 0.1 eV per atom too far below white tin, the metal (against the real difference in Mehl et al., arXiv:2010.07168). So a metal's formation energy can be about 0.1 eV too high for each Sn atom, as our fit to measured intermetallics also finds, with a wide scatter. That changes its energy above the hull only where elemental Sn is a competing phase."], "structure": {"cell": {"a": 4.021, "c": 7.408}, "sites": [["Sc", "1a", 0, 0, 0], ["Pd", "1c", 0.5, 0.5, 0], ["Pd", "4i", 0, 0.5, 0.2642], ["Sn", "1d", 0.5, 0.5, 0.5]], "relaxed_in": "r²SCAN", "before_relaxation": {"source": "a calculated one from the Alexandria database", "space_group": "P4/mmm", "cell": {"a": 4.043, "c": 7.533}, "sites": [["Sc", "1a", 0, 0, 0], ["Pd", "1c", 0.5, 0.5, 0], ["Pd", "4i", 0, 0.5, 0.2637], ["Sn", "1d", 0.5, 0.5, 0.5]]}}, "values": {"formation_energy_eV_per_atom": -0.711, "energy_above_hull_meV_per_atom": 11, "cohesive_energy_eV_per_atom": 4.68, "band_gap_eV": 0.0, "states_at_fermi_level_per_eV_per_atom": 0.21, "unenhanced_sommerfeld_coefficient_mJ_per_K2_per_mol_of_atoms": 0.51, "density_g_per_cm3": 9.65, "volume_Å3_per_atom": 17.11, "magnetic_order": "none", "formation_energy_with_spin_orbit_eV_per_atom": -0.705, "band_gap_with_spin_orbit_eV": 0.0, "states_at_fermi_level_with_spin_orbit_per_eV_per_atom": 0.22, "dimensions_of_bonding": 3, "is_polar": false, "nearest_neighbours_Å": {"Pd–Sn": 2.66, "Pd–Pd": 2.81, "Sc–Pd": 2.81}, "neighbours": {"Sc": "12 Pd (8 at 2.81 and 4 at 2.84 Å) [cuboctahedron]", "Pd1": "8 Pd at 2.81 Å and 4 Sc at 2.84 Å [cuboctahedron]", "Pd2": "2 Sn at 2.66 Å, 2 Sc at 2.81 Å and 6 Pd (2 at 2.81 and 4 at 2.84 Å)", "Sn": "8 Pd at 2.66 Å [cube]"}, "lowest_mixture_of_other_formulas": [{"formula": "ScPd3", "space_group": "Pm-3m", "share_of_atoms": 0.571, "formation_energy_eV_per_atom": -0.867, "structure_is_from": "the Materials Project"}, {"formula": "Pd2Sn", "space_group": "Pnma", "share_of_atoms": 0.429, "formation_energy_eV_per_atom": -0.528, "structure_is_from": "the Materials Project"}], "energy_above_that_mixture_meV_per_atom": 11}, "notes_on_the_results": {"notes": ["The relaxed crystal is itself among the listed phases, one from Alexandria.", "No lower state came from starting with parallel spins."]}, "run_times": {"relaxation_and_ground_state": ["The learned potential PET-MAD, first guess at the structure, which DFT may not use (7 atoms): 13 s on 4 vCPUs (AMD EPYC).", "r²SCAN single point, 5 runs (7 atoms): from 4 s (72 k-points, spin-polarised) to 16 s (720 k-points) on 4 vCPUs, summing to 40 s.", "r²SCAN relaxation (7 atoms, 300 k-points, 6 steps): 10 s on 4 vCPUs (AMD EPYC 9R45).", "r²SCAN single point with band energies (7 atoms, 384 k-points, bands at 186 k-points): 15 s on 4 vCPUs (Intel Xeon 6975P-C).", "r²SCAN single point with density of states (7 atoms, 144 k-points, 1,152-point k-mesh for the density of states): 16 s on 4 vCPUs (Intel Xeon Platinum 8375C).", "r²SCAN+SOC single point with density of states (7 atoms, 144 k-points, 1,152-point k-mesh for the density of states): 16 s on 16 vCPUs (AMD EPYC).", "Together these used 11 vCPU-minutes."]}}